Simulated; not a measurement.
{"formula": "SrGeTeO6", "space_group": "P312", "property": "point defect", "of": {"defect": "interstitial O"}, "method": {"name": "r²SCAN supercell at one k-point, searched from several starting structures in PBEsol, relaxed in VASP, given its energies by single points in our DFT code, corrected for its size, and set against HSE06's band edges", "program": "VASP 6.6.1 for the supercells' structures, with our DFT code for their energies, our DFT code for the band edges and the permittivity, our DFT code for the search for higher spins, and pydefect 0.10.1 for the correction", "known_error": "This sort of defect wasn't checked systematically, but donors' levels deeper than 0.1 eV were 0.4 eV from measured ones on average, and anion vacancies' 0.6 eV; formation energies were 0.5 eV off for Schottky and Frenkel pairs, nearly all in halides, and a like calculation of neutral oxygen vacancies was 0.8 eV off. All those tests but the oxygen vacancies' had VASP's energies for the supercells, and not our DFT code's. For those energies the cells weren't relaxed again in our DFT code, which would usually change the energies only slightly. A capture's relaxation and emission peak are more sensitive to that."}, "notes": ["Charges from +4 to −2 were calculated, in a supercell of 72 atoms whose images lie 10.2 Å apart. There, at one mean-value k-point, away from Γ, VASP relaxed 23 defect structures with PBEsol, and then, with r²SCAN, the best at each charge that the defect held. A relaxation stops, often at its first step in the second functional, once it is predicted to gain under 4 meV more in the first or 8 meV in the second, and that gain is counted. One that runs out of steps may have up to 50 meV left. The size correction (after Kumagai and Oba) uses a static permittivity of 6.9 to 10.1 by axis.", "The remaining notes are on the crystal's structure and ground state.", "The gap in r²SCAN is typically 20 to 30% too narrow, by our tests."], "caution": "Some of these results are doubtful; see the notes after them.", "values": {"host_band_gap_eV": 5.13, "stable_charges": null, "transition_levels": [{"charges": "+3/+2", "above_valence_band_eV": null, "below_conduction_band_eV": null}, {"charges": "+2/+1", "above_valence_band_eV": null, "below_conduction_band_eV": null}, {"charges": "+1/0", "above_valence_band_eV": 1.86, "below_conduction_band_eV": 3.27}, {"charges": "0/-2", "above_valence_band_eV": 4.17, "below_conduction_band_eV": 0.96}], "formation_energy_with_fermi_level_at_valence_band_top_eV": {"+3": -0.51, "+2": null, "+1": 0.99, "0": 2.85, "-1": 7.04, "-2": 11.2}, "formation_energy_with_fermi_level_in_mid_gap_eV": 2.85, "growth_for_these_energies": {"favours_the_defect": "most", "chemical_potentials_from_elements_at_0_K_eV": {"O": -1.1}, "in_equilibrium_with": ["O₂ gas at 1000 K and 1 bar"]}, "opposite_growth": {"chemical_potentials_from_elements_at_0_K_eV": {"O": -1.65}, "in_equilibrium_with": ["solid SrGe₄O₉ from the Materials Project", "solid Sr₃Te₄O₁₁ from the Materials Project"], "adds_to_formation_energy_eV": 0.55}, "unpaired_electrons": {"+3": 1, "+2": 0, "+1": 1, "0": 0, "-2": 0}, "capture_of_a_carrier": {"charge_before": 1, "captures": "electron", "zero_phonon_line_eV": 3.27, "relaxation_energy_eV": 1.47, "mean_phonon_energy_meV": 84, "huang_rhys_factor": 17.5, "classical_barrier_to_nonradiative_capture_eV": 0.55, "emission_peak_if_radiative_eV": 1.8, "emission_width_at_300_K_eV": 0.86}}, "structure": {"cell": {"a": 5.079, "c": 5.442}, "sites": [["Sr", "1a", 0, 0, 0], ["Ge", "1d", "1/3", "2/3", 0.5], ["Te", "1f", "2/3", "1/3", 0.5], ["O", "6l", 0.004, 0.3823, 0.6977]], "relaxed_in": "r²SCAN", "starting_structure": "a measured one from the Crystallography Open Database"}, "ground_state": {"method": "r²SCAN", "program": "our DFT code", "energy_above_hull_meV_per_atom": 0, "magnetic_order": "none"}, "notes_on_the_results": {"notes": ["Aligned by the mean electrostatic potential, HSE06's valence-band top lies 0.84 eV below r²SCAN's, and its conduction-band bottom 0.33 eV above r²SCAN's, whose gap is 3.96 eV with the supercell's settings. These values leave out spin–orbit coupling, which hardly changes the ground state's gap. Unless it is said below, a deep level stays put while those edges move, so its depth changes by that edge's shift.", "The formation energies and levels are from single points in our DFT code with r²SCAN, at the same k-point, on the structures that VASP relaxed: the perfect cell's and the defect's at charges of +4, +3, +2, +1, 0, −1 and −2. The elements' energies are our DFT code's too, as the chemical potentials are. The structures, the spins, the orbitals that decide which states count and the relaxation that follows a capture are VASP's. So are r²SCAN's own gap and band edges above, and the energy by which the perfect crystal traps a carrier, which therefore compares only roughly with the energies here.", "The level (0/−2) takes more than one electron at once, but there the charge −1 lies 0.02 eV higher, so near that a negative U isn't shown.", "At a charge of −2, it has 1 Te at 1.93 Å and 3 Sr at 2.73 to 2.81 Å. At a charge of 0, it has 1 O at 1.47 Å, and one O atom has moved 0.9 Å away from it. At a charge of +1, with one unpaired electron and 90% of the atoms' spin on two O, it has 1 O at 1.34 Å, and one O atom has moved 0.8 Å off its site. At a charge of +3, with one unpaired electron and 84% of the atoms' spin on two O, it has 2 O at 1.28 to 1.48 Å, and one O atom has moved 1.2 Å towards it.", "At a charge of +2 it or the atoms near it can rearrange, but the best such structure that was found seems to miss being stable by 0.12 eV (which isn't settled) where it comes nearest: it has 1 O at 1.36 Å, and one O atom has moved 0.7 Å off its site.", "From its element at 0 K, whatever else that would form, it costs 1.10 eV less.", "Where a closed shell's last filled and first empty orbitals lay close in energy and were at least partly localised, our DFT code relaxed it in r²SCAN both without spin and as a triplet. For the charge of +4, where they lay 0.14 eV apart, the triplet puts a hole into the valence band, and so isn't counted as a state of the defect; its total energy is 0.14 eV lower than the closed shell's. With the true, wider gap the defect might hold such a triplet, so the spin at +4 is unsure in r²SCAN. No state with opposed spins and no net moment was sought.", "At a charge of +1 the defect can capture an electron from the conduction-band bottom, which frees 3.27 eV. The atoms then move, by 2.8 amu^½ Å in mass-weighted distance, and give 1.47 eV to phonons, so the emission peaks at 1.80 eV. Of that relaxation, 0.40 eV is the correction for the cell's size, mostly for the ions' polarisation beyond it. The motion and its forces are only those within the cell. By the forces that set off that motion, the phonons' mean energy is 84 meV, and so the Huang–Rhys factor is 18. That makes the band 0.82 eV wide at half its height in the cold, and 0.86 eV at 300 K. The two states' parabolas cross 0.55 eV up, which is the classical barrier to capture without light. Any error in HSE06's gap passes into these energies. Stiff modes rule the phonons' mean energy, so the Huang–Rhys factor is a lower bound. The electron is taken from its band's edge, though by this method it first traps itself in this crystal, by 0.45 eV, which would lower the zero-phonon line by as much. In our tests in GaN, this method's emission peaks were 0.15 to 0.9 eV too low.", "This method gives each carrier all of its band edge's move from r²SCAN to HSE06, or none of it, though a carrier may really take a part. Carriers that several atoms near the defect share are given none, which may leave the calculated state too low at a charge of +4, +3, +2 and +1. So the energy at a charge of +4 turns on that, and isn't settled.", "The closed shell at a charge of +2 came out unstable beside a stable open one, from whose structure it wasn't started. So a lower form or spin of it may have been missed, and its energy and levels aren't settled.", "These numbers aren't settled, and are only for information. The charges that came out stable are +3, +1, 0 and −2. With the Fermi level at the valence-band top, the formation energy came out at −0.23 eV at a charge of +4 and 0.36 eV at +2. Counted from the valence-band top, the runs put the level (+3/+1) at 0.75 eV.", "O₂ is taken as no richer than at 1000 K and 1 bar, and all else is at 0 K. With the Fermi level less than 0.17 eV above the valence-band top its energy is below zero, so it would form until it had pushed the Fermi level back.", "The size correction reaches 1.6 eV, so the energy at a charge of +3 is less sure. Each charge's spin was chosen at a k-point that splits degenerate levels, and in PBEsol unless another came close there or a triplet was run as above, so a higher one may be the true one. Only its likeliest places were calculated, so a lower one may have been missed. Only the nearest neighbours are listed, so longer bonds may be left out. HSE06 often makes so wide a gap too narrow, by a few tenths of an eV or, in the widest, by over 2 eV, so levels may lie further from one edge or both than is given, and one just inside the true gap may be missed. The edges' error also passes into the formation energies of charged states, and of those with a shallow or localised carrier."]}, "run_times": {"this_property": ["Our DFT code, r²SCAN single point, 9 runs: from 11 s (9 atoms, 81 k-points) to 1.9 min (73 atoms, 1 k-point, spin-polarised, charged cell) on 4 vCPUs, summing to 9.9 min.", "Our DFT code, HSE06 single point with band energies (9 atoms, 4×4×4 k-mesh, bands at 1 k-point): 19 s on 16 vCPUs (AMD EPYC).", "Our DFT code, r²SCAN single point with band energies (9 atoms, 6×6×6 k-mesh, bands at 4 k-points): 11 s on 4 vCPUs (AMD EPYC).", "Our DFT code, r²SCAN DFPT Γ-point phonons, permittivity and Born charges with their ground state (9 atoms, 81 k-points, further k-points of its own for the field's response): 14 s on 16 vCPUs (AMD EPYC).", "pydefect, finite-size charge corrections, 26 runs: 1 to 4 s each on 4 vCPUs (AMD EPYC), summing to 61 s.", "Our DFT code, r²SCAN relaxation of a supercell's atoms, to compare its spins, 2 runs (73 atoms, 1 k-point): 4.7 min (6 steps) and 12 min (spin-polarised, 8 steps) on 4 vCPUs (Intel Xeon).", "Its runs, timed or not, include those on the perfect crystal, and any on an element, but not those behind its hull of competing phases."]}}